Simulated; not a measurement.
{"formula": "Ba2SrPd4Sn3", "space_group": "P-4m2", "property": "electric field gradients and quadrupole couplings", "method": {"name": "r²SCAN", "program": "our DFT code", "known_error": "In our tests on 74 crystals, 83 quadrupole couplings of various elements lay typically 10% from the measured ones, and within 25% four times in five, though small ones can be far off."}, "notes": ["The gradients are for atoms at rest. Vzz is the tensor's principal value of largest size. A coupling is the size of eQVzz/h, for the isotope's tabulated quadrupole moment Q (Stone, IAEA, INDC(NDS)-0833, 2021). A site's number counts its element's sites in the structure's order.", "Spin–orbit coupling is left out, which can move the gradients at and beside Sn. In our tests it moved some heavy elements' by next to nothing, and Bi's in Bi₂Se₃ by over half."], "caution": "Some of these results are doubtful; see the notes after them.", "values": {"sites": {"Ba": {"Vzz_1e21_V_per_m2": -4.95, "asymmetry": 0.22, "Vzz_axis": "at right angles to c", "isotope": "137Ba", "quadrupole_coupling_size_MHz": 28.2, "highest_NQR_line_MHz": 14.2}, "Sr": {"Vzz_1e21_V_per_m2": 10.6, "asymmetry": 0.0, "isotope": "87Sr", "quadrupole_coupling_size_MHz": 77.9, "highest_NQR_line_MHz": 13.0}, "Pd1": {"Vzz_1e21_V_per_m2": 5.83, "asymmetry": 0.0, "isotope": "105Pd", "quadrupole_coupling_size_MHz": 93.0, "highest_NQR_line_MHz": 27.9}, "Pd2": {"Vzz_1e21_V_per_m2": 3.06, "asymmetry": 0.0, "isotope": "105Pd", "quadrupole_coupling_size_MHz": 48.9, "highest_NQR_line_MHz": 14.7}, "Pd3": {"Vzz_1e21_V_per_m2": 16.5, "asymmetry": 0.26, "isotope": "105Pd", "quadrupole_coupling_size_MHz": 263, "highest_NQR_line_MHz": 78.0}, "Sn1": {"Vzz_1e21_V_per_m2": 3.3, "asymmetry": 0.0}, "Sn2": {"Vzz_1e21_V_per_m2": -2.46, "asymmetry": 0.46}}}, "structure": {"cell": {"a": 4.809, "c": 11.219}, "sites": [["Ba", "2g", 0, 0.5, 0.2685], ["Sr", "1a", 0, 0, 0], ["Pd", "1c", 0.5, 0.5, 0.5], ["Pd", "1d", 0, 0, 0.5], ["Pd", "2g", 0, 0.5, 0.851], ["Sn", "1b", 0.5, 0.5, 0], ["Sn", "2g", 0, 0.5, 0.6114]], "relaxed_in": "r²SCAN", "starting_structure": "a calculated one from the Alexandria database"}, "ground_state": {"method": "r²SCAN", "program": "our DFT code", "energy_above_hull_meV_per_atom": 62, "magnetic_order": "none"}, "notes_on_the_results": {"notes": ["The gradient at Pd1, Pd2 and Pd3 is what is left of large parts that cancel. In our repeats of gradients over 0.3 × 10²¹ V/m² that passed our other checks, our DFT code's and VASP's sizes differed by over a quarter at 3 of 36 sites of Pd and 12 of 55 of Pt.", "At Sr, Pd1, Pd2, Pd3, Sn1 and Sn2, a coarser mesh of k-points may change the gradient by up to a quarter, or by 0.04 × 10²¹ V/m² where it is small."]}, "run_times": {"this_property": ["Our DFT code, r²SCAN single point with electric field gradients, 2 runs (10 atoms): 22 s (1,440 k-points) and 22 s (726 k-points) on 16 vCPUs (AMD EPYC)."]}}